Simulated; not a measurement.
{"material": "amorphous SiO₂/largely crystalline HfO₂ with an oxide layer of B, at 10.9×10¹⁴ cations/cm²", "family": "thinner and thicker dipole layers between amorphous silica and largely crystalline hafnia", "design": {"dopant": "B", "codopant": null, "share": 50, "cations": 12}, "added_cations_1e14_per_cm2": {"B": 10.88}, "method": "Learned potentials made this structure. NEP89 quenched the two films, and PET-MAD relaxed them, and then, with every mass set to 25 u, melted the middle of the stack at 5000 K, held it at 3200 K for 4.5 ps, cooled it to 1400 K in 9 ps and then to 100 K, and relaxed it. r²SCAN at 500 eV (PAW, Γ point, dipole correction) then relaxed it for up to 12 steps, towards 0.12 eV/Å. Atoms tagged 0 stayed where the potentials put them, and those tagged 2 moved as one body. The undoped stacks' and crystalline oxides' values were calculated beforehand in the DFT code, with the same PAW files. A threshold shift is the vacuum step of a blank, which is the same stack with a layer of HfO₂, less this stack's. The blank's layer has as many cations as this one. What HSE06 adds to the blank is taken from a blank with eight. No cell was tested for whether bonds still join the silica to the hafnia.", "check_against_measurements": "At this dose the method failed its check. With La, Al and Y, mean shifts from the blank were 0.37 V off, where predicting no shift gives 0.29, though the three came out in the measured order. From the stack with no layer, which wasn't the check's zero, they were 0.20 V off. The measured values were interpolated or scaled from other doses, and the other elements and quantities are unchecked at this one. No measured shift was compared for B.", "limits": "There is no silicon channel, gate metal or fixed charge, and the layer was put at the interface by hand. The potentials have no explicit long-range electrostatics. PET-MAD's energies favour large dipoles more than r²SCAN's do, so it probably exaggerates differences between layers. The slab's free faces can set its gap. The melt's height is fixed by an assumed volume for each oxide, which the added thickness mostly repeats.", "note": "This is one small glass. Its step scatters from glass to glass by 0.6 to 1.2 V, depending on the layer, so only the mean of many is a prediction. A state's shares are as the DFT code divides it among the atoms, and another division would give other shares.", "zero_of_the_shifts": "The blank only adds HfO₂ to HfO₂, which should shift nothing, yet its vacuum step lies 0.41 ± 0.05 V from that of the stack with no layer, for an unknown cause. So the zero of these shifts is unsure by about that much, and those from the blank were mostly more negative than the measured ones. This layer's mean shift is negative from the blank and positive from the stack with no layer, so the calculation doesn't show which way it moves a threshold.", "threshold_shift_of_all_cells_V": {"mean": -0.184, "standard_error": 0.105, "cells": 127, "mean_from_the_stack_with_no_layer": 0.22}, "r2SCAN": {"vacuum_step_hafnia_less_silica_eV": -1.31, "slab_gap_eV": 4.257, "highest_filled_state_shares": {"Si": 0.0, "O": 0.96, "Hf": 0.04, "B": 0.0}, "lowest_empty_state_shares": {"Si": 0.0, "O": 0.41, "Hf": 0.59, "B": 0.0}, "threshold_shift_V": -0.354, "largest_force_left_eV_per_angstrom": 0.117, "dopants": {"B": {"effective_coordination_number": 2.98, "oxygen_bond_angstrom": 1.377, "share_of_its_oxygens_on_Si": 0.21, "share_of_its_oxygens_on_Hf": 0.59}}, "Si_O_Si_bridges": 44, "oxygens_on_one_Si": 8, "O_O_bonds": 0}, "structure_from_the_learned_potentials": {"cell_angstrom": [10.5, 10.5, 30.0], "elements": "Si O O Si O O O O O O O O O O Si O O O O Si O Si O Si O O O Si O O Si O Si Si O O O O O Si O O Si Si Si Si Si O O O O O O Si Si O O O Si Si Si Si O O O O O O Si Si O O O O O Hf O O Hf Hf O O O Hf Hf O Hf O Hf O O Hf O O O O O O O O O O Hf Hf O Hf O Hf Hf Hf O O Hf O O O O O O O O Hf O O O O O O Hf O O Hf O Hf Hf O Hf O Hf Hf Hf O O O B B O B B B O O O O O O B O O O B O B O B O B O O O O B B O", "tags": "011000001100101101111111010100100110011011101011111001101100001100000110122221121212221222111222221221211121111121112211121121211222111122212122111111111111111111111111111111", "positions_angstrom": [[5.218, 5.362, 8.133], [7.447, 5.959, 12.51], [8.342, 3.573, 9.432], [4.324, 3.213, 6.244], [1.137, 1.319, 6.06], [6.629, 0.207, 6.262], [0.399, 10.289, 8.214], [4.559, 6.758, 7.574], [2.867, 4.612, 9.864], [2.639, 1.172, 12.77], [2.836, 3.386, 5.602], [2.194, 7.564, 6.79], [0.842, 8.491, 10.289], [7.838, 1.337, 8.379], [1.727, 3.518, 9.464], [8.9, 5.919, 10.25], [4.456, 1.588, 6.373], [9.062, 9.032, 10.011], [2.317, 9.446, 16.464], [9.504, 0.875, 12.116], [5.339, 5.351, 9.736], [4.41, 9.826, 9.543], [3.716, 0.395, 10.527], [6.648, 1.624, 12.361], [0.028, 6.51, 5.641], [10.172, 9.921, 12.28], [10.154, 7.907, 7.795], [8.905, 6.007, 11.865], [5.563, 3.87, 5.368], [4.366, 4.037, 7.666], [1.579, 2.282, 12.23], [4.326, 9.26, 6.421], [7.028, 4.199, 6.07], [9.389, 4.772, 9.22], [5.861, 7.672, 12.747], [3.38, 8.829, 8.786], [7.637, 2.713, 6.278], [5.3, 8.827, 10.475], [5.295, 0.793, 12.646], [1.472, 2.885, 6.338], [3.819, 6.729, 11.329], [9.65, 7.404, 12.214], [4.641, 8.07, 11.773], [0.607, 7.782, 6.471], [4.071, 5.214, 10.763], [0.201, 0.11, 6.592], [10.043, 8.656, 11.309], [8.967, 1.392, 16.077], [0.084, 1.888, 12.76], [6.745, 2.906, 13.32], [3.7, 9.192, 12.502], [1.792, 2.91, 7.93], [9.182, 0.542, 6.281], [4.338, 4.571, 13.62], [8.053, 2.038, 9.787], [9.522, 5.233, 7.691], [6.765, 1.925, 10.772], [1.716, 2.366, 10.613], [10.381, 8.952, 9.027], [7.81, 1.194, 6.778], [5.103, 0.162, 6.814], [3.623, 8.076, 7.36], [0.356, 4.322, 9.663], [9.289, 1.351, 10.581], [5.194, 0.178, 8.422], [0.514, 9.245, 5.757], [6.644, 5.122, 7.365], [0.252, 3.848, 5.865], [9.777, 5.136, 6.104], [3.829, 0.281, 12.145], [4.385, 4.22, 12.003], [8.309, 4.967, 5.382], [3.63, 3.678, 21.059], [5.478, 8.587, 22.808], [5.479, 5.868, 22.623], [1.981, 7.123, 24.205], [1.98, 5.869, 22.623], [4.504, 7.581, 20.099], [0.099, 3.45, 19.103], [5.476, 1.867, 24.196], [6.447, 6.594, 16.088], [3.726, 0.574, 24.561], [5.463, 5.464, 19.524], [7.227, 9.705, 23.093], [0.228, 4.46, 23.111], [1.975, 3.342, 22.814], [3.742, 4.358, 19.127], [7.224, 3.014, 24.631], [8.975, 1.867, 24.199], [8.978, 3.346, 22.818], [6.268, 2.4, 20.358], [4.674, 2.403, 16.319], [0.052, 2.674, 17.291], [7.227, 8.269, 24.627], [1.971, 0.619, 22.61], [8.982, 5.874, 22.629], [8.974, 0.62, 22.61], [1.98, 8.589, 22.807], [0.706, 4.679, 20.962], [0.226, 3.014, 24.632], [5.476, 0.616, 22.609], [7.526, 4.675, 21.004], [3.728, 4.457, 23.103], [9.532, 6.366, 17.514], [0.02, 9.885, 20.938], [5.64, 0.615, 20.328], [3.729, 8.271, 24.626], [2.36, 2.093, 20.918], [7.644, 0.058, 17.219], [0.335, 8.624, 19.456], [5.101, 3.244, 18.122], [9.139, 4.094, 14.803], [5.479, 7.121, 24.206], [8.725, 7.123, 15.892], [2.157, 3.017, 19.098], [2.332, 8.395, 19.554], [7.224, 0.573, 24.566], [3.731, 5.826, 24.578], [2.587, 6.105, 20.174], [9.286, 5.045, 19.208], [1.85, 3.721, 12.871], [3.729, 9.706, 23.089], [7.648, 5.186, 17.552], [3.631, 0.629, 20.554], [7.229, 5.826, 24.583], [0.306, 1.996, 20.55], [8.979, 8.592, 22.815], [0.379, 7.008, 20.809], [9.054, 0.772, 20.412], [5.478, 3.341, 22.812], [0.236, 5.827, 24.586], [1.974, 1.867, 24.198], [9.165, 10.306, 18.635], [7.085, 3.837, 19.29], [7.676, 2.803, 15.04], [8.655, 2.497, 19.259], [0.23, 9.708, 23.091], [0.223, 0.572, 24.567], [8.981, 7.124, 24.212], [8.663, 6.351, 20.645], [7.228, 4.46, 23.108], [6.39, 1.422, 15.998], [3.726, 3.015, 24.627], [0.233, 8.27, 24.625], [10.304, 1.604, 16.523], [5.626, 6.727, 20.086], [3.138, 5.094, 17.376], [1.827, 4.788, 13.732], [9.982, 4.664, 13.926], [1.666, 8.278, 16.757], [4.267, 3.301, 14.616], [6.851, 7.182, 20.436], [6.182, 0.253, 18.462], [3.125, 1.18, 16.434], [7.203, 8.88, 16.343], [6.444, 4.125, 15.901], [6.292, 6.408, 13.042], [8.047, 0.856, 12.854], [2.295, 7.092, 16.502], [2.985, 5.441, 13.952], [2.071, 5.867, 17.099], [9.699, 4.797, 12.58], [3.152, 7.403, 19.93], [9.113, 7.588, 19.033], [7.443, 7.568, 16.08], [0.745, 0.668, 16.186], [1.345, 5.945, 20.987], [7.345, 10.199, 20.976], [0.818, 5.451, 17.558], [5.563, 5.584, 13.823], [0.689, 5.147, 14.38], [2.069, 0.306, 16.38], [6.808, 5.326, 16.473], [0.446, 8.217, 17.412]]}, "structure_after_r2SCAN": {"cell_angstrom": [10.5, 10.5, 30.0], "elements": "Si O O Si O O O O O O O O O O Si O O O O Si O Si O Si O O O Si O O Si O Si Si O O O O O Si O O Si Si Si Si Si O O O O O O Si Si O O O Si Si Si Si O O O O O O Si Si O O O O O Hf O O Hf Hf O O O Hf Hf O Hf O Hf O O Hf O O O O O O O O O O Hf Hf O Hf O Hf Hf Hf O O Hf O O O O O O O O Hf O O O O O O Hf O O Hf O Hf Hf O Hf O Hf Hf Hf O O O B B O B B B O O O O O O B O O O B O B O B O B O O O O B B O", "tags": "011000001100101101111111010100100110011011101011111001101100001100000110122221121212221222111222221221211121111121112211121121211222111122212122111111111111111111111111111111", "positions_angstrom": [[5.218, 5.362, 8.133], [7.439, 5.928, 12.402], [8.287, 3.625, 9.422], [4.324, 3.213, 6.244], [1.137, 1.319, 6.06], [6.629, 0.207, 6.262], [0.399, 10.289, 8.214], [4.559, 6.758, 7.574], [2.84, 4.66, 9.867], [2.64, 1.18, 12.79], [2.836, 3.386, 5.602], [2.194, 7.564, 6.79], [0.82, 8.461, 10.291], [7.838, 1.337, 8.379], [1.729, 3.526, 9.467], [8.968, 5.976, 10.215], [4.456, 1.588, 6.373], [9.065, 9.106, 10.001], [2.223, 9.987, 16.515], [9.523, 0.937, 12.08], [5.332, 5.355, 9.734], [4.406, 9.836, 9.541], [3.718, 0.398, 10.539], [6.686, 1.636, 12.379], [0.028, 6.51, 5.641], [10.258, 10.01, 12.221], [10.154, 7.907, 7.795], [8.916, 6.081, 11.822], [5.563, 3.87, 5.368], [4.366, 4.037, 7.666], [1.597, 2.312, 12.259], [4.326, 9.26, 6.421], [7.028, 4.199, 6.07], [9.386, 4.778, 9.215], [5.934, 7.718, 12.701], [3.38, 8.829, 8.786], [7.637, 2.713, 6.278], [5.316, 8.852, 10.463], [5.302, 0.852, 12.657], [1.472, 2.885, 6.338], [3.846, 6.765, 11.335], [9.537, 7.524, 12.222], [4.676, 8.105, 11.77], [0.607, 7.782, 6.471], [4.061, 5.249, 10.756], [0.201, 0.11, 6.592], [10.033, 8.725, 11.303], [8.872, 1.916, 16.228], [0.078, 1.963, 12.75], [6.838, 2.902, 13.366], [3.75, 9.218, 12.524], [1.792, 2.91, 7.93], [9.182, 0.542, 6.281], [4.352, 4.673, 13.608], [8.036, 2.078, 9.777], [9.522, 5.233, 7.691], [6.767, 1.976, 10.789], [1.765, 2.401, 10.643], [10.381, 8.952, 9.027], [7.81, 1.194, 6.778], [5.103, 0.162, 6.814], [3.623, 8.076, 7.36], [0.328, 4.268, 9.664], [9.309, 1.442, 10.555], [5.194, 0.178, 8.422], [0.514, 9.245, 5.757], [6.644, 5.122, 7.365], [0.252, 3.848, 5.865], [9.777, 5.136, 6.104], [3.846, 0.309, 12.16], [4.385, 4.267, 12.009], [8.309, 4.967, 5.382], [3.549, 4.443, 21.15], [5.398, 9.384, 22.92], [5.399, 6.665, 22.736], [1.901, 7.92, 24.317], [1.9, 6.666, 22.736], [4.377, 8.312, 20.138], [0.0, 4.168, 19.16], [5.396, 2.664, 24.309], [6.382, 7.065, 15.986], [3.646, 1.371, 24.674], [5.367, 6.201, 19.575], [7.147, 10.502, 23.206], [0.148, 5.257, 23.223], [1.895, 4.139, 22.927], [3.653, 5.072, 19.202], [7.144, 3.812, 24.743], [8.895, 2.664, 24.312], [8.897, 4.143, 22.93], [6.214, 3.122, 20.468], [4.623, 2.862, 16.528], [-0.05, 3.262, 17.4], [7.147, 9.066, 24.74], [1.891, 1.416, 22.722], [8.902, 6.671, 22.742], [8.894, 1.417, 22.723], [1.9, 9.386, 22.919], [0.603, 5.441, 21.046], [0.145, 3.811, 24.745], [5.396, 1.414, 22.722], [7.427, 5.435, 21.106], [3.647, 5.254, 23.216], [9.428, 7.048, 17.617], [-0.065, 10.637, 21.049], [5.558, 1.353, 20.474], [3.649, 9.068, 24.738], [2.262, 2.873, 21.04], [7.526, 0.565, 17.372], [0.184, 9.397, 19.521], [4.99, 3.882, 18.255], [9.003, 4.498, 14.77], [5.398, 7.918, 24.318], [8.629, 7.742, 15.973], [2.061, 3.749, 19.204], [2.197, 9.151, 19.601], [7.144, 1.37, 24.678], [3.651, 6.623, 24.691], [2.452, 6.855, 20.207], [9.162, 5.77, 19.312], [1.904, 3.719, 12.953], [3.648, 10.503, 23.202], [7.557, 5.815, 17.599], [3.55, 1.41, 20.697], [7.149, 6.623, 24.696], [0.214, 2.756, 20.658], [8.899, 9.389, 22.928], [0.258, 7.765, 20.85], [8.975, 1.524, 20.536], [5.398, 4.138, 22.924], [0.156, 6.624, 24.699], [1.894, 2.664, 24.31], [9.112, 10.985, 18.772], [7.009, 4.565, 19.397], [7.572, 3.222, 15.14], [8.577, 3.227, 19.36], [0.149, 10.505, 23.204], [0.143, 1.37, 24.679], [8.901, 7.921, 24.324], [8.544, 7.101, 20.743], [7.147, 5.257, 23.221], [6.317, 1.873, 16.18], [3.645, 3.812, 24.74], [0.152, 9.067, 24.738], [10.205, 2.162, 16.681], [5.51, 7.47, 20.134], [3.011, 5.727, 17.434], [1.855, 4.819, 13.763], [9.988, 4.856, 13.925], [1.538, 8.837, 16.792], [4.344, 3.473, 14.685], [6.729, 7.93, 20.502], [6.104, 0.876, 18.628], [3.028, 1.712, 16.667], [7.022, 9.376, 16.511], [6.39, 4.583, 16.027], [6.336, 6.446, 12.98], [8.054, 0.793, 12.762], [2.078, 7.63, 16.448], [2.993, 5.531, 13.932], [1.913, 6.438, 17.129], [9.804, 4.955, 12.559], [3.02, 8.156, 19.968], [8.98, 8.31, 19.105], [7.314, 8.102, 16.12], [0.653, 1.221, 16.367], [1.207, 6.706, 20.976], [7.273, 10.956, 21.105], [0.674, 6.023, 17.637], [5.6, 5.656, 13.791], [0.725, 5.165, 14.43], [1.976, 0.847, 16.529], [6.741, 5.84, 16.491], [0.35, 8.812, 17.505]]}, "run_times": ["melt and quench of 2 cells with the learned potential PET-MAD, 64 runs (174 atoms): 2,327 to 4,877 s each on 4 vCPUs (AMD EPYC, Intel Xeon).", "r²SCAN relaxation, 128 runs (174 atoms): 106 to 581 s each on 16 vCPUs (AMD EPYC, Intel Xeon).", "HSE06 single point, 4 runs (174 atoms): 406 to 969 s each on 16 vCPUs (AMD EPYC, Intel Xeon)."]}